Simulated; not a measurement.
{"formula": "CaCu6O8", "space_group": "Fm-3m", "property": "magnetic ground state among collinear orders", "method": {"name": "r²SCAN", "program": "dft", "known_error": "On oxides and halides that come out as metals without a U in our tests, it told rightly whether a magnet has a net moment or is an antiferromagnet in 25 of 44, and gave moments to 32 of 38 that have no magnetic order. Its competing phases and elements may have used one too. Put on one zero, their energies agreed within 0.13 meV per atom in nine of ten, but about one magnetic run in fifty ended in another state."}, "notes": ["The moments are spins alone, and a site's is that within a sphere whose radius is about 0.4 of its atom's shortest bond.", "The polarisation is averaged over about 0.1 eV.", "Without a U, r²SCAN can turn an insulating oxide or halide with moments into a metal.", "r²SCAN can give a metal moments that are too large, or that the real one lacks, and can choose the wrong order."], "caution": "Some of these results are doubtful; see the notes after them.", "structure": {"cell": {"a": 9.156}, "sites": [["Ca", "4a", 0, 0, 0], ["Cu", "24d", 0, 0.25, 0.25], ["O", "32f", 0.1458, 0.1458, 0.1458]], "relaxed_in": "r²SCAN", "starting_structure": "a calculated one from the Materials Project"}, "values": {"magnetic_order": "ferrimagnetic", "kind_of_order_is_decided_in_this_method": false, "net_moment_μB_per_formula_unit": 1.98, "magnetisation_T": 0.12, "site_moments_μB": {"Cu": [0.36, -0.46], "O": [0.13, 0.02]}, "spin_polarisation_at_fermi_level_percent": 42, "list_of_orders": [{"order": "spins opposed in 2/3 of the Cu–Cu pairs at 3.24 Å and none at 4.58 Å", "energy_meV_per_magnetic_atom": -7.1}, {"order": "the ground state's order (spins opposed in 1/3 of the Cu–Cu pairs at 3.24 Å and 1/3 at 4.58 Å)", "energy_meV_per_magnetic_atom": -6.4}, {"order": "spins opposed in 1/3 of the Cu–Cu pairs at 3.24 Å and 4/9 at 4.58 Å", "energy_meV_per_magnetic_atom": -5.3}, {"order": "spins opposed in 2/3 of the Cu–Cu pairs at 3.24 Å and 4/9 at 4.58 Å", "energy_meV_per_magnetic_atom": -2.2}, {"order": "parallel spins", "energy_meV_per_magnetic_atom": 0}]}, "ground_state": {"method": "r²SCAN", "program": "dft", "energy_above_hull_meV_per_atom": 78}, "notes_on_the_results": {"notes": ["By their coarse meshes of k-points, the list's energies can be several meV off.", "The magnetic order is undecided, since the lowest states are too close to rank with confidence. One of them has a net moment of 0.8 μB per formula unit, and the values are for another. Spins are opposed in 1/3 of the Cu–Cu pairs at 3.24 Å and in 1/3 at 4.58 Å.", "This is the lowest state found from ten collinear starts. The list's distances and energies, per Cu, are from rougher runs with fewer k-points, on the structure relaxed from parallel spins. With the two compared states relaxed and with the full k-points, this state lies 10.0 meV per Cu below parallel spins. The order that is lowest in the list ends 1.6 meV per Cu above this one. The list leaves out further states, from −2.0 up.", "In its magnetic order, a distortion strains the crystal by up to 0.5% and shifts atoms by up to 0.03 Å, which is averaged out in the structure that is given. Before that averaging, 5/6 of Cu has 4 O (2 at 1.89 and 2 at 1.90 Å) and 1/6 has 4 O at 1.92 Å.", "The minority spin has a gap of 0.14 eV, with the Fermi level within 0.05 eV of its upper edge."]}}